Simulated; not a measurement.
{"formula": "MnPt12Cu3", "space_group": "P4/mmm", "property": "Bader charges", "method": {"name": "r²SCAN, with Bader's analysis of the density", "program": "our DFT code", "known_error": "In our tests on over 100 crystals, our DFT code's and VASP's mean charges of an element differed by 0.01 e in the median, and by about 0.3 e at most, in perchlorates, where our DFT code's match a calculation with all the electrons."}, "notes": ["Sites are numbered by element in the order of the structure's list, and are given only where an element's atoms differ by 0.05 e or more.", "A Bader charge is not an oxidation state: in a salt it's usually smaller, and in an alloy it also counts how the atoms share the space.", "Our own script averages the atoms' charges, and gives any maximum of the density on a bond between two like atoms of a non-metal or metalloid to those atoms.", "Electrons between the atoms, as in an electride, count as an atom's unless the density has a maximum there.", "The values leave out spin–orbit coupling.", "The remaining notes are on the crystal's structure and ground state.", "r²SCAN can give a metal moments that are too large, or that the real one lacks, and can choose the wrong order."], "caution": "The crystal's structure or ground state is in some doubt; see the notes after the results.", "structure": {"cell": {"a": 3.874, "c": 15.517}, "sites": [["Mn", "1a", 0, 0, 0], ["Pt", "1c", 0.5, 0.5, 0], ["Pt", "1d", 0.5, 0.5, 0.5], ["Pt", "2h", 0.5, 0.5, 0.2514], ["Pt", "4i", 0, 0.5, 0.127], ["Pt", "4i", 0, 0.5, 0.3759], ["Cu", "1b", 0, 0, 0.5], ["Cu", "2g", 0, 0, 0.2524]], "relaxed_in": "r²SCAN", "starting_structure": "a calculated one from the Alexandria database"}, "values": {"mean_charges_e": {"Mn": 1.14, "Pt": -0.22, "Cu": 0.51}, "charges_of_unlike_sites_e": {"Pt1": -0.37, "Pt2": -0.17, "Pt3": -0.18, "Pt4": -0.27, "Pt5": -0.17}, "mean_basin_volumes_Å3": {"Mn": 9.4, "Pt": 16.2, "Cu": 9.9}}, "ground_state": {"method": "r²SCAN", "program": "our DFT code", "energy_above_hull_meV_per_atom": 4, "magnetic_order": "ferromagnetic", "kind_of_order_is_decided_in_this_method": false}, "notes_on_the_results": {"notes": ["The remaining notes are on the crystal's structure and ground state.", "The magnetic order is undecided, since the lowest states are too close to rank with confidence.", "A non-collinear magnetic order, of which none was calculated, is likely to be lower."]}, "run_times": {"this_property": ["Our DFT code, r²SCAN single point with Bader charges (16 atoms, 1,152 k-points, spin-polarised): 4.1 min on 16 vCPUs (Intel Xeon)."]}}